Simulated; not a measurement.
{"formula": "Cs3TlTh2Te6", "space_group": "C2/m", "property": "electric field gradients and quadrupole couplings", "method": {"name": "r²SCAN+rVV10", "program": "dft", "known_error": "In our tests on 74 crystals, 83 quadrupole couplings of various elements lay typically 10% from the measured ones, and within 25% four times in five, though small ones can be far off."}, "notes": ["The gradients are for atoms at rest. Vzz is the tensor's principal value of largest size. A coupling is the size of eQVzz/h, for the isotope's tabulated quadrupole moment Q (Stone, IAEA, INDC(NDS)-0833, 2021). A site's number counts its element's sites in the structure's order.", "Spin–orbit coupling is left out, which can move the gradients at and beside Tl, Th and Te. In our tests it moved some heavy elements' by next to nothing, and Bi's in Bi₂Se₃ by over half.", "We haven't compared a gradient at Tl and Th with measurement, so the known error doesn't cover it.", "The remaining notes are on the crystal's structure and ground state.", "Without spin–orbit coupling, a narrow gap in r²SCAN+rVV10 of a compound of Sb, Te, Hg or Tl can be too wide as well as too narrow.", "With spin–orbit coupling a gap in r²SCAN+rVV10 is usually too narrow, so it needn't be nearer the real one than the gap without."], "caution": "Some of these results are doubtful; see the notes after them.", "values": {"sites": {"Cs1": {"Vzz_1e21_V_per_m2": -10.4, "asymmetry": 0.85, "Vzz_axis": "at 41° to its shortest bond (to Te)", "isotope": "133Cs", "quadrupole_coupling_size_MHz": 0.859, "highest_NQR_line_MHz": 0.17}, "Cs2": {"Vzz_1e21_V_per_m2": -6.8, "asymmetry": 0.92, "Vzz_axis": "at 32° to its shortest bond (to Te)", "isotope": "133Cs", "quadrupole_coupling_size_MHz": 0.564, "highest_NQR_line_MHz": 0.11}, "Tl": {"Vzz_1e21_V_per_m2": 11.7, "asymmetry": 0.22}, "Th": {"Vzz_1e21_V_per_m2": -10.4, "asymmetry": 0.88, "isotope": "229Th", "quadrupole_coupling_size_MHz": 781, "highest_NQR_line_MHz": 210}, "Te1": {"Vzz_1e21_V_per_m2": -2.64, "asymmetry": 0.48}, "Te2": {"Vzz_1e21_V_per_m2": -2.92, "asymmetry": 0.49}, "Te3": {"Vzz_1e21_V_per_m2": -8.91, "asymmetry": 0.64}}}, "structure": {"cell": {"a": 22.143, "b": 4.676, "c": 10.467, "beta": 108.08}, "sites": [["Cs", "2a", 0, 0, 0], ["Cs", "4i", 0.3467, 0, 0.6674], ["Tl", "2c", 0, 0, 0.5], ["Th", "4i", 0.3342, 0, 0.1695], ["Te", "4i", 0.17, 0, 0.6328], ["Te", "4i", 0.1797, 0, 0.0502], ["Te", "4i", 0.4751, 0, 0.2517]], "relaxed_in": "r²SCAN+rVV10", "starting_structure": "a calculated one from the Alexandria database"}, "ground_state": {"method": "r²SCAN+rVV10", "program": "dft", "energy_above_hull_meV_per_atom": 9, "magnetic_order": "none"}, "notes_on_the_results": {"notes": ["Where the asymmetry is near 1, Vzz's sign and axis say little."]}, "run_times": {"this_property": ["r²SCAN+rVV10 single point with electric field gradients (12 atoms, 96 k-points): 25 s on 16 vCPUs (Intel Xeon)."]}}